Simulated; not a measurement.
{"what": "The least recoil energy that knocks SiI off a surface, as in sputtering and in the ion step of plasma atomic layer etching", "surface": "Si(100)-(2×1), with one H on each dimer atom, then modified (H replaced by I: 8 in the cell, or 6.8 per nm²)", "kick": "It's given to the group SiI, led by its Si, along the outward normal. All its atoms get the same velocity, whereas a real collision usually hits one. Of a recoil of the Si alone, only 18% would be the motion of the group as a whole, so its threshold could be quite different.", "series": "Other records change the material, its ending, the modifier, its coverage, the kicked atoms or the angle.", "method": "Born–Oppenheimer molecular dynamics in plane-wave PAW DFT, with r²SCAN in VASP, a cutoff of 400 eV and no dipole correction. It has a shifted 2×2 mesh, Gaussian smearing of 0.08 eV, whose free energy it follows, and the PAW files H, I and Si.", "search": "The kicked atoms are given one common velocity, and the rest start still, at 0 K. Velocity Verlet moves them on VASP's forces, with no thermostat and a time step that keeps each move under about 0.1 Å. As bonds stretch, the electrons are solved again from spin-polarised starts, and a lower state is taken. A trial near the threshold then goes back to about where that state became the lower. The energy that it still gains is added to the outward motion of the kicked atoms and their ligands. A trial ends once the leading atom has turned back, or has come clear, with whatever it carries, by 2.5 Å more than the covalent radii's sum and at least 4 Å, or by 0.8 Å less once it's over the whole slab and pulled by under 0.2 eV/Å. One that does neither in 1.6 ps or 700 steps, or that nears the slab's next image, counts as not leaving. One that is clear counts as leaving if it has energy to spare. That is its kinetic energy along the normal, less the binding that remains and the numerical drift of the total energy, of which a hot molecule, or one with atoms that weren't kicked, is charged only its rise's share. The binding comes from the slab and the fragment calculated apart, each neutral and as it stands. Kicks are tried until one that takes it off and one that doesn't lie within 6%. That assumes that a stronger kick never does less, which can fail where the atom runs into others or can take them with it. Where that seemed likely, a weaker kick was tried too.", "limits": "This is one site and one direction, and counts only the first flight. What leaves is taken to be neutral, and the electrons stay in their lowest state that was found. Their total spin is free to change, which a real flight may be too quick for, and would then cost more. There are no vibrations, which would spread the threshold, and no spin–orbit coupling, which would lower it for a heavy open-shell atom. It isn't the ion energy at which sputtering begins, since an ion passes on only part of its energy, and that has to be turned outwards.", "check_against_measurements": "Three thresholds in r²SCAN were checked against electron-beam damage. A threshold's largest part is the energy to free an atom, which was checked by 24 elements' cohesive energies, without zero-point or spin–orbit terms. In r²SCAN those are a mean of 0.36 eV (6%) off, and the differences between elements 0.51 eV (25%), of which 94% have the right sign. The three thresholds meet the marks that were set beforehand, but those differences miss theirs, of 20%, so a comparison between elemental solids is rough. Si's own cohesive energy is 4.67 eV, 0.2% over its sublimation enthalpy at 298 K (CODATA, 1989). Its bonds to other elements weren't checked.", "slab": "H₁₆I₈Si₅₆, over 118 Å². The slab was cut from the bulk crystal, with 7 atomic layers and an H-capped back. The lowest 2 layers and their H are held. Of the surface before its modification: This is the flat monohydride, whereas a wafer that was last cleaned in HF is rougher and richer in H. The modified layer is the lowest, in r²SCAN+rVV10 in our DFT code, of those that learned potentials proposed after 7,482 trial structures. A plasma leaves a layer that is less ordered, and often thicker. Its lattice is r²SCAN+rVV10's, from our DFT code. Its free atoms were relaxed in r²SCAN in VASP, to a largest force of 0.03 eV/Å.", "threshold_in_r²SCAN": {"eV": 26.7, "between_eV": [25.97, 27.43], "found": "as the middle of those two kicks, to within 2.7%", "the_Si_leaves_just_above_it_as": "Si"}, "doubts": ["Some of these results are doubtful; see the notes after them."], "the_kicked_atoms": {"about": "In r²SCAN, before the kick. Bonds are judged by distance, up to 1.25 times the covalent radii's sum, but none is counted between a compound's cations, and only one for an H on a non-metal. Bader's charges scatter by about 0.1 e between like atoms, and divide a bond between the host's own atoms unreliably.", "kicked_mass_Da": 155.0, "depth_of_the_Si_under_the_highest_atom_Å": 2.45, "bonds_to_the_rest_Å": {"Si–Si": [2.38, 2.38, 2.41]}, "bonds_within_the_group_Å": {"Si–I": [2.46]}, "Bader_charges_e": {"the_kicked_Si": 0.45, "the_whole_group": -0.03, "mean_of_the_atoms_that_hold_it": {"Si": 0.15}}, "the_slab's_gap_on_these_k_points_eV": 1.43}, "frozen_removal_energy": {"about": "The energy to take the kicked atoms far away with every atom frozen, theirs and the slab's, as single points on the r²SCAN structure. The slab and the free atoms are each neutral, and each the lowest that a few starting spins led to. The other methods start from r²SCAN's electronic states, and only rVV10 has long-range dispersion. Nothing relaxes, so it's more than a desorption energy.", "eV": {"r²SCAN": 5.94, "r²SCAN+rVV10": 6.32, "PBEsol": 5.96, "RPBE": 4.88, "HSE06": 5.96}, "the_methods": "agree that it costs energy", "spread_eV": 1.45, "spread_%_of_r²SCAN's": 24.3, "moments_in_r²SCAN_μB": {"free SiI": 1, "the slab that is left": 1.0}}, "trials_in_r²SCAN": [{"kick_eV": 8.612, "outcome": "the Si turned back", "kicked_atoms_that_tore_off_the_Si": ["I"], "others_that_flew_clear_and_were_taken_out": ["I, with 4.18 eV along the normal"], "after_fs": 100, "steps_calculated": 35, "highest_rise_of_the_group's_centre_Å": 1.97, "gained_by_changes_of_spin_state_eV": 0.02, "drift_of_the_total_energy_%_of_the_kick": 0.4}, {"kick_eV": 10.77, "outcome": "the Si turned back", "kicked_atoms_that_tore_off_the_Si": ["I"], "others_that_flew_clear_and_were_taken_out": ["I, with 5.94 eV along the normal"], "after_fs": 93, "steps_calculated": 35, "highest_rise_of_the_group's_centre_Å": 2.16, "gained_by_changes_of_spin_state_eV": 0.01, "drift_of_the_total_energy_%_of_the_kick": 0.3}, {"kick_eV": 13.46, "outcome": "the Si turned back", "kicked_atoms_that_tore_off_the_Si": ["I"], "others_that_flew_clear_and_were_taken_out": ["I, with 8.15 eV along the normal"], "after_fs": 81, "steps_calculated": 41, "highest_rise_of_the_group's_centre_Å": 2.37, "gained_by_changes_of_spin_state_eV": 0.01, "drift_of_the_total_energy_%_of_the_kick": 0.2}, {"kick_eV": 20.86, "outcome": "the Si turned back", "kicked_atoms_that_tore_off_the_Si": ["I"], "others_that_flew_clear_and_were_taken_out": ["I, with 13.63 eV along the normal"], "after_fs": 82, "steps_calculated": 58, "highest_rise_of_the_group's_centre_Å": 3.12, "gained_by_changes_of_spin_state_eV": 0.02, "drift_of_the_total_energy_%_of_the_kick": 0.1}, {"kick_eV": 25.97, "outcome": "the Si turned back", "kicked_atoms_that_tore_off_the_Si": ["I"], "others_that_flew_clear_and_were_taken_out": ["I, with 15.64 eV along the normal"], "after_fs": 149, "steps_calculated": 84, "highest_rise_of_the_group's_centre_Å": 4.2, "gained_by_changes_of_spin_state_eV": 0.01, "drift_of_the_total_energy_%_of_the_kick": 0.1}, {"kick_eV": 27.43, "outcome": "Si leaves", "kicked_atoms_that_tore_off_the_Si": ["I"], "others_that_flew_clear_and_were_taken_out": ["I, with 14.93 eV along the normal"], "after_fs": 155, "steps_calculated": 98, "highest_rise_of_the_group's_centre_Å": 5.85, "kinetic_energy_along_the_normal_eV": 2.18, "binding_that_remains_eV": 0.07, "spare_eV": 2.03, "gained_by_changes_of_spin_state_eV": 0.02, "drift_of_the_total_energy_%_of_the_kick": 0.3}, {"kick_eV": 28.98, "outcome": "SiI leaves", "after_fs": 102, "steps_calculated": 69, "highest_rise_of_the_group's_centre_Å": 5.42, "kinetic_energy_along_the_normal_eV": 20.06, "binding_that_remains_eV": 0.27, "spare_eV": 19.71, "gained_by_changes_of_spin_state_eV": 0.02, "drift_of_the_total_energy_%_of_the_kick": 0.2}, {"kick_eV": 32.33, "outcome": "SiI leaves", "after_fs": 86, "steps_calculated": 62, "highest_rise_of_the_group's_centre_Å": 4.93, "kinetic_energy_along_the_normal_eV": 24.21, "binding_that_remains_eV": 0.28, "spare_eV": 23.86, "gained_by_changes_of_spin_state_eV": 0.06, "drift_of_the_total_energy_%_of_the_kick": 0.2}], "the_slowest_flight_that_left": {"about": "In r²SCAN, after the kick of 27.43 eV. The rise, the kinetic energy and the pull are along the normal, for the centre of mass of the kicked atoms with any ligands that hung on them, less any that have broken away. Their moment is that within the PAW spheres, which hold only part of it.", "columns": ["fs", "rise_Å", "kinetic_energy_eV", "the_cell's_potential_energy_eV", "pull_back_eV_per_Å", "moment_μB"], "rows": [[9.01, 0.52, 26.52, 0.88, 3.14, 0.0], [18.32, 1.05, 24.49, 2.6, 4.27, 0.0], [27.76, 1.56, 22.55, 4.09, 2.69, 0.26], [37.35, 2.06, 21.46, 4.99, 1.76, 0.21], [47.11, 2.56, 20.65, 5.77, 1.53, 0.14], [57.09, 3.06, 19.88, 6.53, 1.49, 0.12], [67.3, 3.56, 19.17, 7.26, 1.28, 0.16], [77.73, 4.07, 18.58, 7.89, 1.08, 0.11], [88.36, 4.58, 18.09, 8.39, 0.89, 0.08], [134.21, 5.04, 2.04, 9.19, -0.25, 0.5], [147.35, 5.54, 2.16, 9.27, -0.23, 0.51]], "hardest_pull_eV_per_Å": 4.29, "at_a_rise_of_Å": 1.13, "as_Si_comes_clear": {"angle_from_the_normal_deg": 17, "kinetic_energy_of_its_sideways_motion_eV": 0.21, "kinetic_energy_of_the_slab_eV": 0.87, "largest_move_of_an_atom_of_the_slab_Å": 0.53}}, "tests_of_the_method": {"The frozen removal energy in r²SCAN on a Γ-centred 3×3 mesh": {"eV": 5.94, "difference_eV": 0.0, "difference_%": 0.0}, "The whole search in PBEsol, on the slab relaxed in it at the same lattice": {"eV": 25.27, "difference_eV": -1.43, "difference_%": -5.3, "between_eV": [24.87, 25.68], "what_leaves_instead": "SiI"}, "The whole search in RPBE, on the slab relaxed in it at the same lattice": {"eV": 24.48, "difference_eV": -2.22, "difference_%": -8.3, "between_eV": [24.09, 24.87]}}, "structure": {"about": "In Å, with atoms counted from 0.", "cell": [[10.872, 0.0, 0.0], [0.0, 10.872, 0.0], [0.0, 0.0, 25.4]], "symbols": ["Si", "Si", "Si", "Si", "Si", "Si", "Si", "Si", "Si", "Si", "Si", "Si", "Si", "Si", "Si", "Si", "H", "H", "H", "H", "H", "H", "H", "H", "H", "H", "H", "H", "H", "H", "H", "H", "Si", "Si", "Si", "Si", "Si", "Si", "Si", "Si", "Si", "Si", "Si", "Si", "Si", "Si", "Si", "Si", "Si", "Si", "Si", "Si", "Si", "Si", "Si", "Si", "Si", "Si", "Si", "Si", "Si", "Si", "Si", "Si", "Si", "Si", "Si", "Si", "Si", "Si", "Si", "Si", "I", "I", "I", "I", "I", "I", "I", "I"], "positions": [[5.436, 5.436, 2.928], [8.154, 8.154, 2.928], [5.436, 0.0, 2.928], [8.154, 2.718, 2.928], [0.0, 5.436, 2.928], [2.718, 8.154, 2.928], [0.0, 0.0, 2.928], [2.718, 2.718, 2.928], [9.513, 6.795, 4.287], [1.359, 9.513, 4.287], [9.513, 1.359, 4.287], [1.359, 4.077, 4.287], [4.077, 6.795, 4.287], [6.795, 9.513, 4.287], [4.077, 1.359, 4.287], [6.795, 4.077, 4.287], [4.63, 4.63, 2.006], [6.242, 6.242, 2.006], [7.348, 7.348, 2.006], [8.959, 8.959, 2.006], [4.632, 10.068, 2.0], [6.239, 0.804, 2.0], [7.35, 1.914, 2.0], [8.957, 3.522, 2.0], [0.804, 6.239, 2.0], [10.068, 4.632, 2.0], [3.522, 8.957, 2.0], [1.914, 7.35, 2.0], [0.806, 0.806, 2.006], [10.066, 10.066, 2.006], [1.912, 1.912, 2.006], [3.524, 3.524, 2.006], [8.178, 5.412, 5.653], [0.022, 8.131, 5.634], [8.13, 0.024, 5.653], [10.849, 2.74, 5.634], [2.694, 5.46, 5.653], [5.413, 8.176, 5.634], [2.742, 10.848, 5.653], [5.458, 2.696, 5.634], [1.347, 6.807, 7.082], [4.09, 9.5, 7.082], [1.35, 1.368, 6.917], [4.086, 4.069, 6.917], [6.786, 6.804, 6.917], [9.521, 9.504, 6.917], [6.782, 1.372, 7.082], [9.525, 4.065, 7.082], [0.0, 5.436, 8.481], [2.718, 8.154, 8.481], [0.0, 0.001, 8.235], [2.718, 2.718, 8.235], [5.436, 5.436, 8.235], [8.154, 8.154, 8.235], [5.436, 0.0, 8.481], [8.154, 2.718, 8.481], [4.117, 6.696, 9.72], [6.894, 9.472, 9.72], [3.978, 1.4, 9.72], [6.754, 4.177, 9.72], [9.413, 6.836, 9.72], [1.318, 9.612, 9.72], [9.553, 1.26, 9.72], [1.458, 4.036, 9.72], [3.288, 4.866, 10.996], [5.884, 7.706, 10.851], [2.148, 0.57, 10.996], [4.988, 3.166, 10.85], [7.584, 6.006, 10.996], [10.424, 8.601, 10.85], [8.724, 10.302, 10.996], [0.448, 2.27, 10.851], [3.097, 5.058, 13.443], [-0.464, 3.183, 12.931], [8.533, 10.493, 13.443], [2.341, 0.379, 13.442], [7.776, 5.815, 13.442], [11.338, 7.689, 12.93], [5.902, 2.253, 12.93], [4.972, -2.253, 12.931]], "held_atoms": [0, 1, 2, 3, 4, 5, 6, 7, 8, 9, 10, 11, 12, 13, 14, 15, 16, 17, 18, 19, 20, 21, 22, 23, 24, 25, 26, 27, 28, 29, 30, 31], "kicked_atoms": [64, 72], "direction_of_the_kick": [0, 0, 1], "moves_of_over_0.2_Å_by_the_end_of_the_trial_at_27.43_eV": {"Si 54": [-0.02, 0.09, 0.2], "Si 55": [-0.09, 0.01, 0.19], "Si 56": [-0.42, -0.26, -0.18], "Si 57": [-0.17, -0.1, 0.12], "Si 58": [0.07, 0.19, 0.24], "Si 59": [-0.18, -0.07, 0.23], "Si 62": [0.1, 0.17, 0.12], "Si 63": [0.26, 0.43, -0.18], "Si 64": [0.69, -0.73, 5.85], "Si 65": [-0.37, -0.2, 0.02], "Si 67": [0.0, 0.01, 0.53], "Si 71": [0.2, 0.37, 0.02], "I 72": [0.1, -0.09, 7.99], "I 78": [0.12, -0.12, 0.36]}}, "notes_on_the_results": {"doubts": ["A kick of 8.612 eV already tears I off the Si, which stays. So the kick that the Si needs doesn't show how strongly it's held."]}, "run_times": ["r²SCAN relaxation in VASP (80 atoms): 197 s on 32 vCPUs (AMD EPYC).", "single point in VASP (r²SCAN), 7 runs (78 to 80 atoms): 59 to 803 s each on 32 vCPUs (AMD EPYC, Intel Xeon).", "single points of a free atom or molecule in VASP, in several spin states (r²SCAN), 4 runs (1 to 2 atoms): 33 to 148 s each on 16 vCPUs (AMD EPYC).", "a leg of a r²SCAN trajectory in VASP, 16 runs (80 atoms): 781 to 5,445 s each on 32 vCPUs (AMD EPYC, Intel Xeon).", "PBEsol relaxation in VASP (80 atoms): 211 s on 32 vCPUs (AMD EPYC).", "a leg of a PBEsol trajectory in VASP, 9 runs (80 atoms): 694 to 4,694 s each on 32 vCPUs (AMD EPYC, Intel Xeon).", "single point in VASP (PBEsol), 3 runs (78 atoms): 214 to 250 s each on 32 vCPUs (AMD EPYC).", "single points of a free atom or molecule in VASP, in several spin states (PBEsol), 3 runs (1 to 2 atoms): 12 to 85 s each on 16 vCPUs (AMD EPYC, Intel Xeon).", "RPBE relaxation in VASP (80 atoms): 405 s on 32 vCPUs (AMD EPYC).", "a leg of a RPBE trajectory in VASP, 10 runs (80 atoms): 251 to 4,823 s each on 32 vCPUs (AMD EPYC, Intel Xeon).", "single point in VASP (RPBE), 3 runs (78 atoms): 141 to 285 s each on 32 vCPUs (AMD EPYC, Intel Xeon).", "single points of a free atom or molecule in VASP, in several spin states (RPBE), 3 runs (1 to 2 atoms): 16 to 84 s each on 16 vCPUs (AMD EPYC, Intel Xeon).", "single points in VASP (r²SCAN, r²SCAN+rVV10, PBEsol, RPBE), 2 runs (78 to 80 atoms): 178 to 480 s each on 32 vCPUs (AMD EPYC, Intel Xeon).", "single points of a free atom or molecule in VASP, in several spin states (r²SCAN, r²SCAN+rVV10, PBEsol, RPBE) (2 atoms): 68 s on 16 vCPUs (AMD EPYC).", "r²SCAN single point in VASP, with Bader's charges by critic2 (80 atoms): 116 s on 32 vCPUs (Intel Xeon).", "single points in VASP (r²SCAN, HSE06), 2 runs (78 to 80 atoms): 834 to 1,365 s each on 32 vCPUs (AMD EPYC, Intel Xeon).", "single points of a free atom or molecule in VASP, in several spin states (r²SCAN, HSE06) (2 atoms): 66 s on 16 vCPUs (Intel Xeon)."]}